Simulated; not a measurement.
{"formula": "Y2Ag", "space_group": "Pnma", "property": "electric field gradients and quadrupole couplings", "method": {"name": "r²SCAN", "program": "dft", "known_error": "In our tests on 74 crystals, 83 quadrupole couplings of various elements lay typically 10% from the measured ones, and within 25% four times in five, though small ones can be far off."}, "notes": ["The gradients are for atoms at rest. Vzz is the tensor's principal value of largest size. A site's number counts its element's sites in the structure's order."], "caution": "Some of these results are doubtful; see the notes after them.", "values": {"sites": {"Y1": {"Vzz_1e21_V_per_m2": -2.5, "asymmetry": 0.22}, "Y2": {"Vzz_1e21_V_per_m2": 3.09, "asymmetry": 0.91}, "Ag": {"Vzz_1e21_V_per_m2": -7.52, "asymmetry": 0.47, "Vzz_axis": "along b"}}}, "structure": {"cell": {"a": 7.085, "b": 5.095, "c": 9.022}, "sites": [["Y", "4c", 0.0163, 0.25, 0.1804], ["Y", "4c", 0.1478, 0.25, 0.582], ["Ag", "4c", 0.2391, 0.25, 0.9007]], "relaxed_in": "r²SCAN", "starting_structure": "a calculated one from the Alexandria database"}, "ground_state": {"method": "r²SCAN", "program": "dft", "energy_above_hull_meV_per_atom": 0, "magnetic_order": "none"}, "notes_on_the_results": {"notes": ["By Löwdin's projections, Ag's d orbitals hold 9.69 electrons, and dxy + dx²−y² − (dxz + dyz)/2 − dz² is 0.00, with z along the axis of Vzz. These counts move charge from anions to cations, so they compare only between sites with like neighbours, and to about 0.03 electron. A positive imbalance makes Vzz more positive, but uneven p orbitals, which aren't counted, often outweigh it.", "At Y1 and Y2, a coarser mesh of k-points may change the gradient by up to a quarter, or by 0.04 × 10²¹ V/m² where it is small.", "Where the asymmetry is near 1, Vzz's sign and axis say little."]}, "run_times": {"this_property": ["r²SCAN single point with electric field gradients, 2 runs (12 atoms): 11 s (280 k-points) and 14 s (600 k-points) on 16 vCPUs.", "r²SCAN single point (12 atoms, 280 k-points): 15 s on 16 vCPUs (AMD EPYC).", "Together these used 11 vCPU-minutes."]}}